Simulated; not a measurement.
{"series": "Ions by the loss of OH from SiHₙ(OH)2, in the gas", "what_changes": "the number of H ligands, n", "about": "These values are gathered from the members' own records, and the series may have further members that aren't given here. A pair of members is compared in the methods that have both. The methods disagree on it if two put it in opposite orders, each by more than any stated margin, and it's otherwise too close to tell if one is within that margin. Signs are counted likewise. A percentage is null where the mean size is within the margin. Agreement between methods doesn't show that they're right.", "quantities": [{"quantity": "the threshold at 0 K of dissociative attachment, with the electron on what is lost, in eV", "methods_and_checks": ["A threshold is the least energy that an electron has to bring for the parts at rest, with no barrier or resonance calculated, and a negative one means that the step gives out energy. Single points in PySCF, in a triple-zeta basis with diffuse functions (quadruple zeta for CCSD(T)), on ωB97X-D3(BJ) structures, with a shared spin–orbit shift and, unless the value is vertical, zero-point energy. A member may never have been made. Each ion has the lowest form that any start reached. Other isomers weren't searched for, and may lie lower. Thresholds of attachment aren't checked against measurements."], "members": [{"member": "e⁻ + Si(OH)2 → Si(OH) + OH⁻", "ωB97M-V": 3.71, "PBE0-D3(BJ)": 3.6, "r²SCAN-D4": 3.6, "B2GP-PLYP-D3(BJ)": 3.58, "CCSD(T)": 3.6}, {"member": "e⁻ + SiH(OH)2 → SiH(OH) + OH⁻", "ωB97M-V": 2.09, "PBE0-D3(BJ)": 2.42, "r²SCAN-D4": 2.54, "B2GP-PLYP-D3(BJ)": 2.25, "CCSD(T)": 2.14}, {"member": "e⁻ + SiH2(OH)2 → SiH2(OH) + OH⁻", "ωB97M-V": 3.92, "PBE0-D3(BJ)": 3.78, "r²SCAN-D4": 3.74, "B2GP-PLYP-D3(BJ)": 3.82, "CCSD(T)": 3.85}], "agreement": {"margin": 0.05, "all methods": {"on_each_member's_sign": {"agree": 3, "disagree": 0}, "on_each_pair's_order": {"agree": 3, "disagree": 0}}, "PBE0-D3(BJ) against ωB97M-V": {"on_each_member's_sign": {"agree": 3, "disagree": 0}, "on_each_pair's_order": {"agree": 3, "disagree": 0}, "mean_difference": 0.0267, "mean_absolute_difference_as_percent_of_the_mean_size": 6.0, "mean_absolute_difference_in_changes_between_members_as_percent_of_their_mean_size": 25.7}, "r²SCAN-D4 against ωB97M-V": {"on_each_member's_sign": {"agree": 3, "disagree": 0}, "on_each_pair's_order": {"agree": 3, "disagree": 0}, "mean_difference": 0.0533, "mean_absolute_difference_as_percent_of_the_mean_size": 7.6, "mean_absolute_difference_in_changes_between_members_as_percent_of_their_mean_size": 34.4}, "B2GP-PLYP-D3(BJ) against ωB97M-V": {"on_each_member's_sign": {"agree": 3, "disagree": 0}, "on_each_pair's_order": {"agree": 3, "disagree": 0}, "mean_difference": -0.0233, "mean_absolute_difference_as_percent_of_the_mean_size": 4.0, "mean_absolute_difference_in_changes_between_members_as_percent_of_their_mean_size": 15.8}, "CCSD(T) against ωB97M-V": {"on_each_member's_sign": {"agree": 3, "disagree": 0}, "on_each_pair's_order": {"agree": 3, "disagree": 0}, "mean_difference": -0.0433, "mean_absolute_difference_as_percent_of_the_mean_size": 2.4, "mean_absolute_difference_in_changes_between_members_as_percent_of_their_mean_size": 8.7}}}, {"quantity": "the threshold at 0 K of dissociative ionisation, in eV", "methods_and_checks": ["A threshold is the least energy that an electron has to bring for the parts at rest, with no barrier or resonance calculated, and a negative one means that the step gives out energy. Single points in PySCF, in a triple-zeta basis with diffuse functions (quadruple zeta for CCSD(T)), on ωB97X-D3(BJ) structures, with a shared spin–orbit shift and, unless the value is vertical, zero-point energy. A member may never have been made. Each ion has the lowest form that any start reached. Other isomers weren't searched for, and may lie lower. The check that follows covers only the members that are marked as within it. On 16 measured thresholds of dissociative ionisation (of halomethanes, three hydrides and three carbonyls), ωB97M-V is off by a mean of 0.25 eV (2.1%), which passes the limit of 3% that was set beforehand, as do its trends."], "members": [{"member": "e⁻ + Si(OH)2 → Si(OH)⁺ + OH + 2 e⁻", "ωB97M-V": 11.84, "PBE0-D3(BJ)": 11.95, "r²SCAN-D4": 12.02, "B2GP-PLYP-D3(BJ)": 11.9, "CCSD(T)": 12.0}, {"member": "e⁻ + SiH(OH)2 → SiH(OH)⁺ + OH + 2 e⁻", "ωB97M-V": 12.51, "PBE0-D3(BJ)": 12.58, "r²SCAN-D4": 12.63, "B2GP-PLYP-D3(BJ)": 12.57, "CCSD(T)": 12.69}, {"member": "e⁻ + SiH2(OH)2 → SiH2(OH)⁺ + OH + 2 e⁻", "ωB97M-V": 12.79, "PBE0-D3(BJ)": 12.77, "r²SCAN-D4": 12.82, "B2GP-PLYP-D3(BJ)": 12.79, "CCSD(T)": 12.91}], "agreement": {"margin": 0.05, "all methods": {"on_each_member's_sign": {"agree": 3, "disagree": 0}, "on_each_pair's_order": {"agree": 3, "disagree": 0}}, "PBE0-D3(BJ) against ωB97M-V": {"on_each_member's_sign": {"agree": 3, "disagree": 0}, "on_each_pair's_order": {"agree": 3, "disagree": 0}, "mean_difference": 0.0533, "mean_absolute_difference_as_percent_of_the_mean_size": 0.5, "mean_absolute_difference_in_changes_between_members_as_percent_of_their_mean_size": 13.7}, "r²SCAN-D4 against ωB97M-V": {"on_each_member's_sign": {"agree": 3, "disagree": 0}, "on_each_pair's_order": {"agree": 3, "disagree": 0}, "mean_difference": 0.11, "mean_absolute_difference_as_percent_of_the_mean_size": 0.9, "mean_absolute_difference_in_changes_between_members_as_percent_of_their_mean_size": 15.8}, "B2GP-PLYP-D3(BJ) against ωB97M-V": {"on_each_member's_sign": {"agree": 3, "disagree": 0}, "on_each_pair's_order": {"agree": 3, "disagree": 0}, "mean_difference": 0.04, "mean_absolute_difference_as_percent_of_the_mean_size": 0.3, "mean_absolute_difference_in_changes_between_members_as_percent_of_their_mean_size": 6.3}, "CCSD(T) against ωB97M-V": {"on_each_member's_sign": {"agree": 3, "disagree": 0}, "on_each_pair's_order": {"agree": 3, "disagree": 0}, "mean_difference": 0.153, "mean_absolute_difference_as_percent_of_the_mean_size": 1.2, "mean_absolute_difference_in_changes_between_members_as_percent_of_their_mean_size": 6.3}}}, {"quantity": "the threshold at 0 K of dissociative attachment, with the electron on what remains, in eV", "methods_and_checks": ["A threshold is the least energy that an electron has to bring for the parts at rest, with no barrier or resonance calculated, and a negative one means that the step gives out energy. Single points in PySCF, in a triple-zeta basis with diffuse functions (quadruple zeta for CCSD(T)), on ωB97X-D3(BJ) structures, with a shared spin–orbit shift and, unless the value is vertical, zero-point energy. A member may never have been made. Each ion has the lowest form that any start reached. Other isomers weren't searched for, and may lie lower. Thresholds of attachment aren't checked against measurements."], "members": [{"member": "e⁻ + Si(OH)2 → Si(OH)⁻ + OH", "ωB97M-V": 5.1, "PBE0-D3(BJ)": 4.67, "r²SCAN-D4": 4.63, "B2GP-PLYP-D3(BJ)": 4.98, "CCSD(T)": 4.96}, {"member": "e⁻ + SiH(OH)2 → SiH(OH)⁻ + OH", "ωB97M-V": 3.58, "PBE0-D3(BJ)": 3.53, "r²SCAN-D4": 3.59, "B2GP-PLYP-D3(BJ)": 3.71, "CCSD(T)": 3.62}, {"member": "e⁻ + SiH2(OH)2 → SiH2(OH)⁻ + OH", "ωB97M-V": 4.38, "PBE0-D3(BJ)": 4.29, "r²SCAN-D4": 4.35, "B2GP-PLYP-D3(BJ)": 4.52, "CCSD(T)": 4.46}], "agreement": {"margin": 0.05, "all methods": {"on_each_member's_sign": {"agree": 3, "disagree": 0}, "on_each_pair's_order": {"agree": 3, "disagree": 0}}, "PBE0-D3(BJ) against ωB97M-V": {"on_each_member's_sign": {"agree": 3, "disagree": 0}, "on_each_pair's_order": {"agree": 3, "disagree": 0}, "mean_difference": -0.19, "mean_absolute_difference_as_percent_of_the_mean_size": 4.4, "mean_absolute_difference_in_changes_between_members_as_percent_of_their_mean_size": 25.0}, "r²SCAN-D4 against ωB97M-V": {"on_each_member's_sign": {"agree": 3, "disagree": 0}, "on_each_pair's_order": {"agree": 3, "disagree": 0}, "mean_difference": -0.163, "mean_absolute_difference_as_percent_of_the_mean_size": 3.9, "mean_absolute_difference_in_changes_between_members_as_percent_of_their_mean_size": 31.6}, "B2GP-PLYP-D3(BJ) against ωB97M-V": {"on_each_member's_sign": {"agree": 3, "disagree": 0}, "on_each_pair's_order": {"agree": 3, "disagree": 0}, "mean_difference": 0.05, "mean_absolute_difference_as_percent_of_the_mean_size": 3.0, "mean_absolute_difference_in_changes_between_members_as_percent_of_their_mean_size": 17.1}, "CCSD(T) against ωB97M-V": {"on_each_member's_sign": {"agree": 3, "disagree": 0}, "on_each_pair's_order": {"agree": 3, "disagree": 0}, "mean_difference": -0.00667, "mean_absolute_difference_as_percent_of_the_mean_size": 2.0, "mean_absolute_difference_in_changes_between_members_as_percent_of_their_mean_size": 14.5}}}]}